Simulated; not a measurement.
{"material": "amorphous Si₄₉C₄₀N₁₁ at 2.800 g/cm³", "nominal_atomic_percent": {"C": 40.0, "N": 11.0, "Si": 49.0}, "how_its_cells_were_made": "Learned potentials (NEPs) cooled 6 melts of about 100 atoms (starting temperature 3800 to 4300 K) at 9.1 to 560 K/ps, at the stated density. Of several coolings of each, the amorphous one of lowest energy was annealed by the learned potential PET-MAD. The amorphous ones were 1 from NEP89 and 5 from the NEP fitted to PBEsol. VASP, in r²SCAN+rVV10 without spin, then relaxed each glass's atoms at 0 K. Springs hindered gas molecules from forming while it was hot. The density is an input. So fast a quench leaves far more dangling bonds than a real film has, and the composition may really crystallise or unmix.", "cell": "Number 2 of 6. One cell's values scatter about the glass's.", "atoms_in_the_cell": {"C": 40, "N": 12, "Si": 49}, "structure": {"method": "A learned potential's quench, last relaxed in r²SCAN+rVV10 by our DFT code.", "cubic_cell_side_angstrom": 10.629, "positions_angstrom": {"C": [[5.96, 7.87, 8.19], [9.74, 2.23, 6.87], [3.36, 1.93, 7.68], [3.97, 7.59, 2.51], [10.1, 7.79, 1.58], [2.02, 8.83, 0.31], [6.56, 2.51, 7.51], [0.23, 0.13, 8.82], [5.36, 4.89, 8.9], [8.52, 8.83, 9.64], [1.55, 8.73, 3.76], [2.46, 1.1, 10.39], [6.06, 5.18, 5.89], [9.56, 2.98, 9.87], [9.11, 7.59, 4.41], [2.57, 3.23, 2.11], [2.9, 4.73, 6.33], [7.57, 9.6, 2.1], [4.09, 7.66, 5.71], [1.72, 5.98, 0.84], [1.3, 0.71, 5.62], [4.87, 7.67, 10.61], [4.53, 10.37, 1.4], [4.61, 4.98, 1.13], [8.41, 4.91, 7.66], [2.63, 3.93, 9.47], [7.19, 9.44, 5.84], [8.69, 6.42, 7.22], [2.89, 6.74, 8.55], [6.35, 0.83, 3.83], [1.18, 5.81, 3.55], [2.49, 9.59, 7.86], [5.11, 2.44, 10.1], [8.54, 4.4, 4.82], [2.34, 3.73, 5.51], [8.66, 6.1, 10.05], [8.19, 2.26, 2.36], [0.1, 2.86, 3.94], [9.52, 0.08, 4.4], [1.0, 0.28, 2.26]], "N": [[0.39, 5.17, 8.18], [3.96, 5.18, 3.73], [6.58, 2.15, 6.25], [4.9, 10.34, 6.39], [0.23, 7.72, 9.09], [7.52, 1.01, 10.34], [7.15, 6.65, 1.94], [9.46, 4.95, 2.01], [10.02, 9.3, 6.84], [7.26, 3.98, 0.58], [5.01, 0.03, 9.13], [1.1, 7.23, 6.33]], "Si": [[10.33, 1.92, 8.6], [4.19, 3.33, 8.73], [9.62, 7.6, 10.43], [7.75, 7.3, 8.68], [6.3, 0.38, 5.6], [5.66, 8.67, 6.48], [7.49, 9.91, 0.19], [0.62, 7.27, 4.59], [2.67, 7.84, 7.04], [9.83, 9.33, 8.56], [10.58, 6.72, 7.55], [6.57, 4.52, 7.6], [3.74, 8.75, 1.05], [1.57, 3.89, 3.78], [4.27, 5.73, 5.4], [1.79, 10.15, 9.66], [2.75, 4.5, 0.6], [5.37, 6.72, 1.52], [8.15, 6.22, 5.39], [6.3, 1.43, 9.18], [10.29, 1.62, 5.24], [2.81, 6.22, 2.72], [6.77, 3.7, 5.01], [8.08, 5.42, 1.04], [1.94, 1.52, 1.51], [0.97, 9.07, 1.88], [9.2, 3.8, 6.43], [1.82, 7.24, 10.02], [5.61, 10.08, 2.83], [8.91, 9.24, 5.43], [5.72, 9.04, 9.69], [4.28, 0.89, 0.05], [9.28, 3.64, 3.2], [9.52, 4.65, 9.15], [2.3, 2.1, 6.22], [2.15, 5.07, 8.11], [1.96, 2.29, 9.05], [8.16, 0.49, 3.15], [3.92, 0.15, 7.68], [4.37, 3.87, 2.61], [0.21, 6.04, 1.96], [4.71, 6.67, 9.02], [5.7, 4.1, 10.59], [8.4, 7.93, 2.56], [8.28, 2.5, 0.45], [6.36, 2.52, 3.07], [0.78, 10.45, 4.0], [3.71, 8.62, 4.04], [0.9, 10.27, 7.08]]}}, "density": {"method": "It's an input.", "g_per_cm3": 2.8}, "pressure": {"method": "The static pressure at that density, in r²SCAN+rVV10 by our DFT code.", "known_error": "It was within 1.5 GPa of VASP's in 19 films. It depends on the quench, and isn't a prediction of a deposited film's stress.", "gpa": -4.8}, "thermal_conductivity": {"method": "Calculated by the harmonic theory of Allen and Feldman, in r²SCAN+rVV10 without spin, by our plane-wave PAW DFT code. That relaxed the cell's atoms again at its volume, to 0.003 eV/Å, and found its force constants by perturbation theory, at 500 eV and the k-point (¼, ¼, ¼). They were interpolated to 4×4×4 wavevectors. The long-ranged forces of the Born charges are left out in this cell, where the filled and empty levels at that k-point, which may be a defect's, lie within 0.5 eV, and the levels there are smeared by 0.05 eV. A mode's diffusivity sums its couplings to the others by the heat flux, and we gave that sum's delta function a Gaussian's standard deviation of 1.7 meV, which is four spacings of the lower half of the modes. The modes have Bose–Einstein statistics, and the structure is frozen at every temperature. Anharmonicity, the long free paths of sound waves, any electrons' heat and a film's interfaces are left out.", "known_error": "It failed its check, and can read far too low. For 17 films of silicon nitride, silicon and carbon at room temperature, it gave a median 0.7 of the measured value, and 0.4 to 1.0 for eight in ten. It told them apart no better than one constant does. Hydrogenated silicon came out at a third of the measured value, and a bulk diamond-like carbon at under a tenth. Three carbon films read 0.8 to 1.5 at room temperature, and 0.4 to 0.9 at 100 K.", "cautions": ["Some of these results are doubtful; see the notes after them."], "at_300_k_w_per_m_k": 1.35, "along_x_y_and_z_at_300_k_w_per_m_k": [1.19, 1.48, 1.37], "by_temperature_w_per_m_k": {"100 K": 0.53, "150 K": 0.847, "200 K": 1.08, "250 K": 1.23, "300 K": 1.35, "400 K": 1.48, "500 K": 1.56, "600 K": 1.6}, "notes_on_the_results": {"cautions": ["In this cell, halving or doubling the Gaussian changes the value at 300 K by 12%.", "In this cell, halving or doubling the Gaussian changes the value at 100 K by 27%."]}}, "run_times": ["r²SCAN+rVV10 relaxation, perturbation theory and Allen–Feldman sums in our DFT code (101 atoms): 497 s on 16 vCPUs (AMD EPYC)."]}